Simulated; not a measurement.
{"formula": "RbCl", "space_group": "Fm-3m", "property": "relaxed structure and formation energy", "method": {"name": "r²SCAN+rVV10", "program": "dft", "known_error": "On compounds with a large volume per atom in our tests, it missed measured formation enthalpies by 0.06 eV per atom and volumes by 1.7% on average. Its competing phases and elements may have used one too. Put on one zero, their energies agreed within 0.13 meV per atom in nine of ten, but about one magnetic run in fifty ended in another state."}, "notes": ["A learned potential took the relaxation's first steps, and DFT finished it. No distortion of lower symmetry was looked for, except any that an order of spins or orbitals brings, so the crystal may be unstable against one.", "The hull is built from a list of measured and predicted phases of these elements, in the same method. Most of those were relaxed by a learned potential and then loosely by DFT, which in a few left the potential's cell as it was.", "The formation energy is relative to bcc Rb and Cl₂ molecules.", "The gap of a halide in r²SCAN+rVV10 is typically 25 to 35% too narrow, by our tests."], "values": {"formation_energy_eV_per_atom": -2.277, "energy_above_hull_meV_per_atom": 0, "cohesive_energy_eV_per_atom": 3.35, "band_gap_eV": 5.53, "gap_is_direct": true, "least_direct_gap_eV": 5.53, "density_g_per_cm3": 2.86, "volume_Å3_per_atom": 35.08, "magnetic_order": "none", "dimensions_of_bonding": 3, "is_polar": false, "nearest_neighbours_Å": {"Rb–Cl": 3.27}, "neighbours": {"Rb": "6 Cl at 3.27 Å [RbCl₆ octahedron]", "Cl": "6 Rb at 3.27 Å"}, "lowest_mixture_of_other_formulas": [{"formula": "Rb6Cl5", "space_group": "C2/m", "share_of_atoms": 0.846, "formation_energy_eV_per_atom": -2.038, "structure_is_from": "Alexandria"}, {"formula": "RbCl3", "space_group": "Pnma", "share_of_atoms": 0.154, "formation_energy_eV_per_atom": -1.3, "structure_is_by_analogy": true}], "energy_above_that_mixture_meV_per_atom": -352}, "measured": ["Measured at an unlisted temperature: a = 6.579 Å (source paper unknown; COD 9009736). That cell is probably in the old kX units, and so may be 0.2% too short. The relaxed volume is 1.4% smaller.", "The measured enthalpy of formation is −2.26 eV per atom, at 298 K, taken here to be of the form with space group Fm-3m (quoted by Stevanović et al., Physical Review B, 2012).", "The measured band gap is 8.5 eV, at an unstated temperature, taken here to be of the form with space group Fm-3m (quoted by Aguado et al., arXiv:cond-mat/9809176, 1998).", "The measured bulk modulus is 18.7 GPa, at 4.2 K (quoted by Doll and Stoll, arXiv:cond-mat/9801031, 1998).", "Another published value of the bulk modulus is 16.2 GPa (quoted by Toher et al., arXiv:1611.05714, 2016).", "The measured isotropic shear modulus is 7.63 GPa (quoted by Toher et al., arXiv:1611.05714, 2016).", "The measured isotropic Poisson's ratio is 0.297 (quoted by Toher et al., arXiv:1611.05714, 2016).", "The measured longitudinal speed of sound is 3.08 km/s, at 298 K (quoted by Belomestnykh, 2004).", "The measured transverse speed of sound is 1.66 km/s, at 298 K (quoted by Belomestnykh, 2004).", "The measured Debye temperature is 169 K, from elastic constants at 4.2 K (Lewis et al., Physical Review, 1967).", "The measured melting point is 993 K (assessed by Sangster and Pelton, Journal of Physical and Chemical Reference Data, 1987).", "The measured heat capacity is 26.15 J/(K·mol of atoms), at 300 K (quoted by Nath et al., arXiv:1603.06924, 2016).", "The measured standard entropy is 47.95 J/(K·mol of atoms), at 298 K (quoted by the CRC Handbook of Chemistry and Physics, 2000).", "The measured linear thermal expansion is 38.13 × 10⁻⁶/K, from 293 to 463 K, by x-ray diffraction (Deshpande and Sirdeshmukh, Acta Crystallographica, 1961).", "The measured Grüneisen parameter is 1.53, at 298 K (quoted by Belomestnykh et al., 2004).", "The measured thermal conductivity of the lattice is 2.8 W/(m K), at 300 K (quoted by Toher et al., arXiv:1407.7789, 2014).", "The measured highest infrared-active phonon that isn't an LO mode is 118 cm⁻¹, at room temperature, by far-infrared transmission, on a film (Fuller, thesis, 1965).", "The measured static permittivity is 4.91 (quoted by Petousis et al., Scientific Data, 2017).", "The measured electronic permittivity is 2.2 (quoted by Stupka, arXiv:1601.08107, 2016).", "The measured refractive index is 1.494, for visible light, by immersing grains in oil, on a powder (Swanson et al., NBS Circular 539, 1955).", "The measured electron affinity is 0.5 eV, from the photoelectric yield (Iguchi et al., Physical Review Letters, 1971).", "The measured first step of the 4f–5d absorption, at the band's low-energy edge, of dilute Eu²⁺ in this crystal is 3.19 eV (assessed by Dorenbos, Journal of Materials Chemistry C, 2023).", "The measured Stokes shift of dilute Eu²⁺ in this crystal is 0.21 eV (assessed by Dorenbos, Journal of Materials Chemistry C, 2023).", "The measured 5d–4f emission of dilute Eu²⁺ in this crystal is 2.98 eV, as the absorption less the Stokes shift (assessed by Dorenbos, Journal of Materials Chemistry C, 2023).", "The measured elastic constants are C₁₁ = 36.4 GPa, C₁₂ = 6.3 GPa and C₄₄ = 4.7 GPa, at room temperature (quoted by Shen et al., arXiv:cond-mat/0308189, 2003).", "A measured enthalpy of formation is usually for about 298 K, and from the elements in their standard states. It includes zero-point motion and the heat that the compound and its elements take up from 0 K, which a calculated formation energy leaves out.", "A measured gap includes the effects of vibrations and of spin–orbit coupling, which usually narrow it, and an optical one is lower again by the exciton's binding. Where the gap is indirect, a value that isn't said to be direct or indirect may be the lowest direct gap.", "Measured: band gap 8.29 eV.", "Measured: band gap 8.2 eV (rocksalt, 80 K, direct, Γ15(3/2)-Γ1 interband threshold, optical absorption).", "Measured: band gap 8.3 eV.", "Measured: band gap 8.2 eV (NaCl type).", "Measured: cohesive energy 151.6 kcal/mol, or 3.287 eV per atom.", "Measured: cohesive energy 151.6 kcal/mol.", "Measured: cohesive energy 639 kJ/mol (heats of formation).", "Measured: density 2.76 g/cm³ (NaCl type).", "Measured: density 2.797 g/cm³ (cubic, single crystal, 300 K).", "Measured: density 2.8 g/cm³ (halite type).", "Measured: formation enthalpy -430.5 kJ/mol (298 K).", "Measured: formation enthalpy -435.4 kJ/mol (B1, 298.15 K).", "Measured: formation enthalpy -2.256 eV/atom (B1, 298.15 K).", "Measured: volume 35.60 Å³/atom (diffraction).", "Measured: volume 35.63 Å³/atom (diffraction)."], "structure": {"cell": {"a": 6.547}, "sites": [["Rb", "4a", 0, 0, 0], ["Cl", "4b", 0.5, 0.5, 0.5]], "relaxed_in": "r²SCAN+rVV10", "before_relaxation": {"source": "a measured one from the Crystallography Open Database", "space_group": "Fm-3m", "cell": {"a": 6.579}, "sites": [["Rb", "4a", 0, 0, 0], ["Cl", "4b", 0.5, 0.5, 0.5]]}}, "notes_on_the_results": {"notes": ["Another structure of this formula, one from the Materials Project in space group Pm-3m, lies 5 meV per atom below the crystal, which counts as a tie, and its volume is about 16% smaller.", "The relaxed crystal is itself among the listed phases, one from the Materials Project, and the Materials Project or the COD lists a sample in its space group.", "No moments survive from a start with parallel spins.", "The band gap is direct, at Γ."]}, "run_times": {"relaxation_and_ground_state": ["r²SCAN+rVV10 single point (2 atoms, 5×5×5 k-mesh, spin-polarised): 4 s on 4 vCPUs (AMD EPYC).", "r²SCAN+rVV10 relaxation, 2 runs (2 atoms): 3 s (8×8×8 k-mesh, 2 steps) and 5 s (5×5×5 k-mesh, 5 steps) on 4 vCPUs (AMD EPYC).", "r²SCAN+rVV10 single point with band energies, 2 runs (2 atoms, 5×5×5 k-mesh): 3 s (bands at 2 k-points) and 5 s (bands at 47 k-points) on 4 vCPUs (AMD EPYC).", "Together these used 80 vCPU-seconds."]}}